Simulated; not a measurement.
{"formula": "Co5IrPt6", "space_group": "Immm", "property": "Mössbauer parameters", "of": {"nucleus": "193Ir"}, "method": {"name": "r²SCAN", "program": "dft", "known_error": "These runs use the DFT code's usual PAW data, as the ground state did."}, "notes": ["The hyperfine field rests on the calculated magnetic order, leaves out its orbital and dipolar parts, which can be as large, and isn't given as a value. It has hardly been tested at this nucleus, and may be several times off.", "Spin–orbit coupling is left out, which can move the gradients at and beside Ir and Pt. In our tests it moved some heavy elements' by next to nothing, and Bi's in Bi₂Se₃ by over half.", "The gradients are those of the magnetic state, whose order, uneven filling of the orbitals or slight distortion can give a site a gradient or an asymmetry that the structure's symmetry forbids.", "The remaining notes are on the crystal's structure and ground state.", "r²SCAN puts the magnetic metals Cr, Fe and Co too low in energy beside many of their compounds, so one that has been made can seem unstable, most of all where that element is among its competing phases.", "The magnetic orders were compared without spin–orbit coupling, which is strong on Ir, and can change which is lowest.", "r²SCAN can give a metal moments that are too large, or that the real one lacks, and can choose the wrong order."], "structure": {"cell": {"a": 3.822, "b": 7.585, "c": 11.335}, "sites": [["Co", "2a", 0, 0, 0], ["Co", "4i", 0, 0, 0.3353], ["Co", "4j", 0.5, 0, 0.1666], ["Ir", "2d", 0.5, 0, 0.5], ["Pt", "4h", 0, 0.2571, 0.5], ["Pt", "8l", 0, 0.2446, 0.168]], "relaxed_in": "r²SCAN", "starting_structure": "a calculated one from the Alexandria database"}, "values": {"sites": {"Ir": {"isomer_shift_mm_per_s": -0.27, "quadrupole_splitting_mm_per_s": 0.9, "Vzz_1e21_V_per_m2": 5.61, "asymmetry": 0.49, "Vzz_axis": "along a", "contact_hyperfine_field_T": null}}}, "ground_state": {"method": "r²SCAN", "program": "dft", "energy_above_hull_meV_per_atom": 30, "magnetic_order": "ferromagnetic"}, "notes_on_the_results": {"notes": ["The parameters are for atoms at rest. Velocities are for the γ ray of 73 keV. The splitting has the sign of eQVzz, for the ground level's tabulated quadrupole moment Q of +751 mb (Stone, IAEA, INDC(NDS)-0833, 2021).", "At Ir the calculation gives a contact hyperfine field of −56.4 T, counted as positive along the crystal's net spin moment.", "By Löwdin's projections in the DFT code, Ir's d orbitals hold 8.03 electrons, and dxy + dx²−y² − (dxz + dyz)/2 − dz² is −0.01, with z along the axis of Vzz. These counts move charge from anions to cations, so they compare only between sites with like neighbours, and to about 0.03 electron. A positive imbalance makes Vzz more positive, but uneven p orbitals, which aren't counted, often outweigh it.", "The isomer shift is against Ir metal, from the density at the nucleus by a straight line that is fitted to the measured shifts of 7 sites. So few sites make the known error itself unsure, and five of them are complex ions, which we calculated in salts of our own choice."]}, "run_times": {"this_property": ["r²SCAN single point with electric field gradients (12 atoms, 1,152 k-points, spin-polarised): 90 s on 16 vCPUs (Intel Xeon).", "r²SCAN single point with electric field gradients on a coarser k-mesh as a check (12 atoms, 540 k-points, spin-polarised): 58 s on 16 vCPUs (Intel Xeon).", "r²SCAN single point (12 atoms, 648 k-points, spin-polarised): 1.8 min on 16 vCPUs (Intel Xeon).", "Together these used 69 vCPU-minutes."]}}